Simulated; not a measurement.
{"formula": "SmScO3", "space_group": "Pnma", "property": "the gap in a hybrid whose share of exact exchange follows the crystal's screening", "method": {"name": "a dielectric-dependent hybrid, starting from the crystal as relaxed in r²SCAN", "program": "dft", "run_in": "DD-r²SCANH", "in_general": "DD-r²SCANH is r²SCAN with a share 1/ε∞ of exact exchange at every range. Elements beyond Ni bring spin–orbit coupling, except beside some lanthanides. Zero-point motion, narrowing wide gaps by up to 1 eV, is omitted. Allowing for both, over 39 solids (Riemelmoser et al., 2026, Nat. Commun. 17, 8323) its mean error was 0.1 eV for gaps under 4.5 eV and 0.4 above. HSE06 rivals it only below 2 eV. The DFT code gives the permittivity and the levels, and our own scripts find the band edges among them.", "caveats": ["This hybrid has no fitted number, but its authors chose r²SCAN as its base by agreement with measured band gaps, and this crystal may have been among those compared.", "Our PAW files hold the 4f electrons of Sm in the core, as those of a trivalent ion, so its 4f moments and levels are left out unless a method treats that shell by name."]}, "notes": ["The DFT code calculated the crystal as relaxed in r²SCAN, with no atom moved, in the dielectric-dependent hybrid DD-r²SCANH, which here is r²SCAN with 22.4% exact exchange at every range.", "The 4f electrons of Sm are held in the core, so this is the gap between the other bands, and any 4f level inside it is missed. The hybrid's stated error wasn't measured on such crystals.", "The DFT code can't include spin–orbit coupling with that core."], "structure": {"cell": {"a": 5.774, "b": 7.966, "c": 5.513}, "sites": [["Sm", "4c", 0.0603, 0.25, 0.4825], ["Sc", "4a", 0, 0, 0], ["O", "4c", 0.4542, 0.25, 0.6167], ["O", "8d", 0.1971, 0.5612, 0.6952]], "relaxed_in": "r²SCAN", "starting_structure": "a measured one from the Crystallography Open Database"}, "values": {"band_gap_by_DD-r²SCANH_in_eV": 7.13, "excess_of_the_least_direct_gap_over_the_band_gap_by_DD-r²SCANH_in_eV": 0, "electronic_permittivity_by_r²SCAN": 4.47}, "notes_on_the_results": {"notes": ["That share is the inverse of the electronic permittivity, which by perturbation theory in r²SCAN is 4.47, the mean of the principal values 4.32, 4.53 and 4.56.", "Band gap in DD-r²SCANH, without spin–orbit coupling: 7.13 eV, direct, at Γ."]}, "run_times": {"this_calculation": ["r²SCAN DFPT permittivity and Born charges with their ground state (20 atoms, 36 k-points, 144-point k-mesh for the field's response in a reduced basis): 9.2 min on 4 vCPUs (Intel Xeon Platinum 8488C).", "r²SCAN-based global hybrid single point with band energies (20 atoms, 24 k-points, bands at 4 k-points): 82 s on 16 vCPUs (AMD EPYC).", "Together these used 58 vCPU-minutes."]}}